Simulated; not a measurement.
{"fragment": "SiF3I", "formula": "SiF3I", "face": "tetragonal WSi₂(112)", "about": "Part of a network of reactions for the thermal atomic layer deposition of WSi2 on itself. The slab was cut from the crystal at rev-vdW-DF2's lattice (a = 3.226, c = 7.858 Å), and is 8.4 Å thick, with its lowest 57% of atoms held and Si outermost. In rev-vdW-DF2 it had the lowest surface energy of 19 endings of 9 low-index faces that aren't polar, each in its smallest cell, at chemical potentials midway between those of the film's equilibria with its two neighbouring solids. In rev-vdW-DF2's tests of this slab with Cl, CO and an adatom, a finer k-mesh than the energies' moved an energy of adsorption by up to 0.005 eV (0.3%), a wider cell (where the site was the same) by 0.04 eV (2.4%), and more held layers by 0.09 eV (5.5%), where the percentages are of those energies' mean size. Its outer atoms shift off their symmetric places, in patterns that lie within 0.02 eV a cell of one another. The film is taken to be this form of the crystal, though it may grow in another, or be amorphous.", "method": "Plane-wave PAW DFT. rev-vdW-DF2 made the structures and vibrations, from starts that learned potentials proposed, and r²SCAN+rVV10, optB88-vdW and RPBE are single points on those structures. optB88-vdW is close kin to rev-vdW-DF2, so their agreement shows little, and RPBE has no dispersion, so it binds large fragments too weakly. A star marks what is adsorbed. Each fragment is alone in its cell on a clean face, where a film that grows is crowded and rough. Energies are electronic, with no zero-point energy unless they say so. The slab is W24Si60, with its lowest 48 atoms held, in a cell of 1.24 nm² by 27.5 Å, with a dipole correction. Its k-mesh is 2×2 shifted for structures and 3×3 for energies, which are extrapolated from a Gaussian smearing of 0.2 eV. Each energy had a search for lower electronic states. rev-vdW-DF2's also tested for a magnet, and the other methods have spin only where it found one. Free molecules and solids were relaxed in rev-vdW-DF2 too, in cells and meshes of their own, and each method has one cutoff for them and the slab. Atoms count as bonded within 1.22 times the sum of their covalent radii plus 0.1 Å, and hollows of different stacking aren't told apart. Wavenumbers are with the slab held still, so by the reduced mass the stretch of a bond to one of its atoms is too low, by up to about half where that atom is much the lighter.", "search": "The learned potential PET-MAD relaxed 112 starts, which were made by bringing the free molecule down onto the face, so a form that lies behind a barrier isn't among them. It then tried 96 changes to the lowest. Another learned potential relaxed 144 more starts. DFT relaxed 5 of the proposed structures.", "known_errors": ["Against 9 binding energies of H, O and small molecules on Ru, Rh and Ir, derived from measurements, the mean absolute error was 0.33 eV (29% of the mean size) in rev-vdW-DF2, 0.49 (43%) in r²SCAN+rVV10, 0.33 (29%) in optB88-vdW and 0.29 (25%) in RPBE. In rev-vdW-DF2, all of them were too strong. RPBE's error is mostly that of NH₃ and two alkanes, which it binds too weakly or not at all. In rev-vdW-DF2, 7 differences between them of over 0.2 eV (0.61 on average) were 25% off, and 100% had the right sign. So rev-vdW-DF2 missed our pass mark (0.2 eV and 25%, with differences under 50% off and 85% right in sign). Trends between faces are barely tested. No measured case had a halogen, a precursor or a large ligand, or was on Mo or a compound.", "A random 75 early fragments were searched again, about three times as hard and from another seed. In rev-vdW-DF2 that found a state over 0.1 eV lower (3% of a mean formation energy) in 6 of them, by at most 0.8 eV. The larger ones among them had had about 50 to 65 starts on PET-MAD, where later ones have 112."], "adsorption_energy_eV": {"reaction": "SiF3I(g) → SiF3I*", "rev-vdW-DF2": -0.38, "r²SCAN+rVV10": -0.4, "optB88-vdW": -0.46, "RPBE": 0.16, "range": "0.62 eV, 177% of their mean size (0.08 eV without RPBE)", "signs": "differ, but only by RPBE's"}, "formation_energy_eV": {"reaction": "3 HF(g) + SiH4(g) + HI(g) → SiF3I* + 4 H2(g)", "rev-vdW-DF2": -4.8, "r²SCAN+rVV10": -5.14, "optB88-vdW": -5.06, "RPBE": -3.83, "range": "1.31 eV, 28% of their mean size (0.34 eV without RPBE)", "signs": "agree"}, "desorption": {"about": "Whole, by detailed balance with an ideal gas, assuming that every collision sticks with no barrier, on 15 sites a nm². It may react sooner. The adsorbate's atoms vibrate harmonically on a rigid slab, with imaginary modes and those under 50 cm⁻¹ raised to that, which understates the entropy of what is loosely bound.", "°C": [200, 300, 400], "rev-vdW-DF2_zero_point_change_on_adsorbing_eV": 0.02, "free_energy_of_adsorption_at_10_Pa_eV": {"rev-vdW-DF2": [0.85, 1.09, 1.33], "r²SCAN+rVV10": [0.82, 1.06, 1.3], "optB88-vdW": [0.76, 1.0, 1.24]}, "log10_rate_constant_per_s": {"rev-vdW-DF2": [12.8, 13.3, 13.6], "r²SCAN+rVV10": [12.5, 13.0, 13.4], "optB88-vdW": [11.9, 12.5, 12.9], "range": [0.9, 0.8, 0.7]}, "unbound_at_this_structure_or_too_weakly_bound_for_a_rate_in": ["RPBE"]}, "in_rev-vdW-DF2": {"bonded": "no bond to the slab", "bonds_to_the_slab_Å": "none, and the nearest contact is 3.50 Å", "own_bonds_Å": {"F1–Si2": 1.58, "Si2–F3": 1.58, "Si2–F4": 1.59, "Si2–I5": 2.41}, "bader_charge_e": -0.04, "bader_charges_e": {"F1": -0.84, "Si2": 3.0, "F3": -0.85, "F4": -0.85, "I5": -0.5}, "work_function_eV": {"clean": 4.63, "with_it": 4.72}, "largest_move_of_a_slab_atom_Å": 0.02, "wavenumbers_cm-1": "13 14 16 30 31 34 165 168 225 302 308 445 803 934 942", "structure_Å": "F1 0.00 0.00 5.27; Si2 -0.12 -0.18 3.70; F3 -1.63 -0.52 3.36; F4 0.24 1.21 3.03; I5 1.35 -1.93 2.92"}, "run_times": ["a search for a fragment's poses with the learned potential PET-MAD (89 atoms): 718 s on 16 vCPUs (AMD EPYC).", "relaxations with a learned potential, and not DFT (89 atoms): 8 s on one shared H100.", "rev-vdW-DF2 relaxation of a slab, 6 runs (84 to 89 atoms): 26 to 552 s each on 16 vCPUs (AMD EPYC, Intel Xeon).", "rev-vdW-DF2 single point on a slab, with a search for lower electronic states, 3 runs (84 to 89 atoms): 15 to 754 s each on 16 vCPUs (AMD EPYC, Intel Xeon).", "r²SCAN+rVV10 single point on a slab, with a search for lower electronic states, 2 runs (84 to 89 atoms): 90 to 184 s each on 16 vCPUs (AMD EPYC, Intel Xeon).", "optB88-vdW single point on a slab, with a search for lower electronic states, 2 runs (84 to 89 atoms): 30 to 39 s each on 16 vCPUs (AMD EPYC).", "RPBE single point on a slab, with a search for lower electronic states, 2 runs (84 to 89 atoms): 33 to 39 s each on 16 vCPUs (AMD EPYC, Intel Xeon).", "rev-vdW-DF2 force constants of an adsorbate by finite differences in the DFT code (89 atoms): 313 s on 16 vCPUs (AMD EPYC)."]}